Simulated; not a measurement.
{"material": "amorphous SiO₂/largely crystalline HfO₂ with an oxide layer of 75% Dy and 25% Nb", "family": "dipole layers between amorphous silica and largely crystalline hafnia", "design": {"dopant": "Dy", "codopant": "Nb", "share": 25}, "added_cations_1e14_per_cm2": {"Dy": 5.44, "Nb": 1.81}, "method": "Learned potentials made this structure. NEP89 quenched the two films, and PET-MAD relaxed them, and then, with every mass set to 25 u, melted the middle of the stack at 5000 K, held it at 3200 K for 4.5 ps, cooled it to 1400 K in 9 ps and then to 100 K, and relaxed it. r²SCAN in our DFT code at 500 eV (PAW, Γ point, dipole correction) then relaxed it for up to 12 steps, towards 0.12 eV/Å. Atoms tagged 0 stayed where the potentials put them, and those tagged 2 moved as one body. The undoped stacks' and crystalline oxides' values were calculated beforehand in our DFT code, with the same PAW files. A threshold shift is the vacuum step of a blank, which is the same stack with a layer of HfO₂, less this stack's. The learned potential is poor for open 4f shells, so it melted Y in place of Dy, and only the DFT relaxation tells the two apart. There Dy is trivalent, with its 4f electrons held in the core, so their levels are left out of the gap.", "check_against_measurements": "This method missed its check: for six elements, differences between mean shifts were 0.32 V off, where 0.25 was allowed and predicting no change gives 0.44. That supports a large change's direction, and not its size. The other quantities are unchecked. Measured with Dy alone, in other stacks: about −0.25 V from a 1 nm cap, of which an unknown share reached the interface (Van Elshocht et al., Journal of Vacuum Science and Technology B 27, 209, 2009). No measured shift was compared for Nb.", "limits": "There is no silicon channel, gate metal or fixed charge, and the layer was put at the interface by hand. The potentials have no explicit long-range electrostatics. PET-MAD's energies favour large dipoles more than r²SCAN's do, so it probably exaggerates differences between layers. The slab's free faces can set its gap. The melt's height is fixed by an assumed volume for each oxide, which the added thickness mostly repeats.", "note": "This is one small glass. Its step scatters from glass to glass by 0.6 to 1.2 V, depending on the layer, so only the mean of many is a prediction. A state's shares are as our DFT code divides it among the atoms, and another division would give other shares.", "caution": "Some of these results are doubtful; see the notes after them.", "zero_of_the_shifts": "The blank only adds HfO₂ to HfO₂, which should shift nothing, yet its vacuum step lies 0.26 ± 0.05 V from that of the stack with no layer, for an unknown cause. So the zero of these shifts is unsure by about that much, and those from the blank were mostly more negative than the measured ones.", "threshold_shift_of_all_cells_V": {"mean": -0.32, "standard_error": 0.066, "cells": 128, "mean_from_the_stack_with_no_layer": -0.056}, "r2SCAN": {"vacuum_step_hafnia_less_silica_eV": -0.865, "slab_gap_eV": 3.336, "highest_filled_state_shares": {"O": 0.96, "Si": 0.0, "Hf": 0.04, "Dy": 0.0, "Nb": 0.0}, "lowest_empty_state_shares": {"O": 0.32, "Si": 0.0, "Hf": 0.07, "Dy": 0.02, "Nb": 0.58}, "threshold_shift_V": -0.425, "largest_force_left_eV_per_angstrom": 0.096, "dopants": {"Dy": {"effective_coordination_number": 5.11, "oxygen_bond_angstrom": 2.239, "share_of_its_oxygens_on_Si": 0.43, "share_of_its_oxygens_on_Hf": 0.52}, "Nb": {"effective_coordination_number": 4.74, "oxygen_bond_angstrom": 1.928, "share_of_its_oxygens_on_Si": 0.1, "share_of_its_oxygens_on_Hf": 0.7}}, "Si_O_Si_bridges": 40, "oxygens_on_one_Si": 17, "O_O_bonds": 0}, "structure_from_the_learned_potentials": {"cell_angstrom": [10.5, 10.5, 29.0], "elements": "O Si O Si O O O Si Si Si Si O O O O O O O Si O O O O O O O O Si Si O O O Si Si Si Si O O O O O Si O Si Si O O Si O O O Si Si Si O O Si O O O O O O O O O O Si Si O O Si O O O Hf Hf O O O O Hf Hf O O Hf O O O Hf Hf O Hf O O O O O O Hf Hf Hf O Hf Hf O O O O O O O O O Hf Hf Hf O O O O Hf Hf O O O Hf O O Hf O Hf Hf O Hf O O O O Hf O O O O Dy O O O Dy O Dy O O O Nb Nb O Dy O Dy O O O O O Dy", "tags": "0001110010001000011100110010001011000011000011100001111111001111101111101221112211222212211111211122221112111111111222212222221111212121221222221111111111111111111111", "positions_angstrom": [[5.39, 8.342, 5.684], [2.246, 3.444, 5.768], [2.34, 6.485, 7.752], [2.244, 9.057, 11.299], [8.875, 5.489, 10.291], [3.575, 9.073, 12.182], [1.194, 2.421, 5.05], [0.856, 8.887, 6.266], [7.543, 5.806, 9.435], [4.861, 2.137, 6.382], [2.404, 6.354, 6.122], [0.125, 1.775, 7.375], [9.975, 0.844, 10.038], [1.341, 10.381, 5.828], [5.27, 7.155, 7.999], [6.27, 3.005, 6.394], [5.158, 4.375, 8.242], [3.994, 3.26, 10.373], [0.904, 1.234, 10.723], [4.967, 6.924, 12.454], [3.773, 2.955, 5.475], [7.704, 4.504, 8.278], [6.189, 9.23, 12.8], [5.1, 4.081, 12.454], [3.962, 6.274, 5.754], [1.108, 8.76, 7.864], [2.443, 7.945, 10.064], [6.443, 4.4, 7.247], [5.823, 9.786, 6.297], [7.312, 9.922, 5.708], [7.405, 0.126, 10.175], [1.628, 7.661, 5.528], [9.889, 6.306, 13.881], [6.8, 1.495, 10.894], [0.986, 2.712, 8.355], [5.941, 8.342, 8.855], [6.418, 5.698, 6.255], [5.719, 9.681, 7.926], [1.97, 0.027, 10.752], [0.938, 8.771, 12.173], [4.353, 1.982, 7.933], [0.433, 1.247, 5.872], [5.031, 0.62, 5.824], [8.786, 10.09, 6.261], [9.831, 8.581, 11.946], [7.412, 7.471, 8.992], [5.272, 8.474, 10.316], [1.553, 7.498, 8.765], [9.752, 8.802, 5.998], [9.444, 0.815, 5.409], [1.853, 4.984, 5.432], [4.398, 2.72, 11.974], [10.409, 5.199, 9.925], [5.087, 8.476, 11.971], [0.569, 1.998, 12.137], [3.069, 2.458, 12.893], [7.64, 0.55, 18.969], [6.364, 2.411, 9.606], [0.121, 3.906, 9.002], [8.699, 10.322, 7.876], [9.411, 8.912, 10.378], [6.251, 5.56, 10.318], [10.154, 4.698, 13.67], [0.323, 6.616, 9.251], [1.705, 2.095, 9.626], [2.088, 3.343, 7.366], [0.902, 4.87, 11.136], [8.87, 10.248, 9.546], [4.953, 2.96, 9.067], [7.901, 2.063, 11.877], [5.345, 1.419, 11.719], [5.295, 6.881, 6.397], [6.463, 10.059, 18.263], [7.819, 0.547, 23.946], [7.491, 9.297, 22.133], [3.0, 5.175, 19.779], [5.216, 9.363, 19.841], [1.847, 5.832, 18.315], [10.26, 0.552, 23.895], [4.962, 9.303, 21.936], [2.64, 0.902, 17.139], [1.363, 4.016, 12.81], [1.128, 4.047, 22.421], [2.568, 4.045, 23.948], [5.009, 7.551, 23.895], [8.964, 5.797, 23.521], [5.22, 9.024, 16.072], [7.819, 4.047, 23.95], [2.241, 2.297, 22.134], [5.365, 2.314, 19.672], [6.701, 5.882, 19.537], [1.941, 3.832, 15.234], [1.364, 5.435, 16.315], [1.18, 0.359, 20.242], [2.569, 0.546, 23.947], [9.031, 9.555, 12.959], [0.576, 6.66, 14.987], [8.541, 4.828, 19.394], [7.491, 2.298, 22.134], [3.713, 5.796, 23.522], [3.714, 9.295, 23.521], [6.378, 4.048, 22.423], [5.908, 6.822, 15.315], [9.088, 3.178, 18.225], [10.4, 5.908, 19.47], [2.241, 9.297, 22.133], [7.539, 2.206, 19.25], [1.093, 7.474, 20.313], [4.598, 6.032, 18.805], [7.572, 0.943, 14.819], [1.16, 4.37, 20.302], [0.399, 2.352, 18.169], [10.136, 5.009, 17.38], [9.268, 7.509, 19.24], [2.035, 1.592, 18.981], [1.127, 0.547, 22.422], [8.965, 2.297, 23.523], [10.26, 4.052, 23.892], [10.214, 2.304, 21.937], [6.298, 7.686, 20.296], [7.819, 7.547, 23.947], [1.128, 7.547, 22.419], [8.964, 9.297, 23.522], [2.568, 7.545, 23.946], [10.212, 9.306, 21.936], [10.212, 5.806, 21.936], [10.352, 9.134, 19.79], [7.999, 3.348, 16.603], [3.426, 3.226, 19.38], [6.407, 2.246, 15.753], [2.241, 5.795, 22.133], [4.549, 0.145, 17.181], [6.378, 7.547, 22.422], [5.971, 4.053, 15.132], [6.378, 0.546, 22.421], [0.3, 0.909, 15.13], [7.491, 5.796, 22.135], [10.26, 7.552, 23.892], [6.703, 6.489, 17.636], [3.714, 2.296, 23.523], [4.963, 2.302, 21.939], [5.009, 4.051, 23.894], [5.009, 0.548, 23.894], [4.962, 5.805, 21.938], [4.542, 5.47, 14.121], [3.455, 6.315, 16.157], [8.467, 6.698, 14.558], [4.011, 0.583, 19.335], [4.29, 5.591, 10.877], [6.308, 0.548, 20.369], [7.58, 5.405, 15.961], [4.194, 8.662, 18.245], [4.626, 1.19, 15.384], [8.575, 0.957, 17.549], [4.894, 7.238, 16.969], [9.896, 10.482, 16.562], [5.521, 1.977, 17.628], [2.476, 1.724, 15.046], [5.992, 4.139, 20.257], [9.151, 1.177, 13.303], [0.424, 9.705, 17.878], [2.784, 5.321, 12.837], [8.732, 10.26, 19.805], [9.744, 7.034, 12.428], [8.948, 9.131, 15.918], [7.149, 8.818, 14.616]]}, "structure_after_r2SCAN": {"cell_angstrom": [10.5, 10.5, 29.0], "elements": "O Si O Si O O O Si Si Si Si O O O O O O O Si O O O O O O O O Si Si O O O Si Si Si Si O O O O O Si O Si Si O O Si O O O Si Si Si O O Si O O O O O O O O O O Si Si O O Si O O O Hf Hf O O O O Hf Hf O O Hf O O O Hf Hf O Hf O O O O O O Hf Hf Hf O Hf Hf O O O O O O O O O Hf Hf Hf O O O O Hf Hf O O O Hf O O Hf O Hf Hf O Hf O O O O Hf O O O O Dy O O O Dy O Dy O O O Nb Nb O Dy O Dy O O O O O Dy", "tags": "0001110010001000011100110010001011000011000011100001111111001111101111101221112211222212211111211122221112111111111222212222221111212121221222221111111111111111111111", "positions_angstrom": [[5.39, 8.342, 5.684], [2.246, 3.444, 5.768], [2.34, 6.485, 7.752], [2.35, 9.096, 11.246], [8.871, 5.508, 10.286], [3.622, 9.035, 12.203], [1.194, 2.421, 5.05], [0.856, 8.887, 6.266], [7.551, 5.824, 9.417], [4.861, 2.137, 6.382], [2.404, 6.354, 6.122], [0.125, 1.775, 7.375], [10.111, 0.716, 10.057], [1.341, 10.381, 5.828], [5.27, 7.155, 7.999], [6.27, 3.005, 6.394], [5.158, 4.375, 8.242], [4.042, 3.203, 10.34], [1.05, 1.176, 10.685], [4.973, 6.862, 12.37], [3.773, 2.955, 5.475], [7.704, 4.504, 8.278], [6.27, 9.145, 12.738], [5.248, 4.029, 12.328], [3.962, 6.274, 5.754], [1.108, 8.76, 7.864], [2.466, 7.94, 10.053], [6.443, 4.4, 7.247], [5.823, 9.786, 6.297], [7.312, 9.922, 5.708], [7.505, 0.105, 10.165], [1.628, 7.661, 5.528], [10.166, 6.349, 13.82], [6.913, 1.484, 10.857], [0.986, 2.712, 8.355], [5.941, 8.342, 8.855], [6.418, 5.698, 6.255], [5.719, 9.681, 7.926], [2.223, 0.059, 10.62], [0.976, 9.012, 12.074], [4.353, 1.982, 7.933], [0.433, 1.247, 5.872], [5.031, 0.62, 5.824], [8.786, 10.09, 6.261], [9.933, 8.525, 11.833], [7.42, 7.486, 8.967], [5.266, 8.488, 10.298], [1.553, 7.498, 8.765], [9.752, 8.802, 5.998], [9.444, 0.815, 5.409], [1.853, 4.984, 5.432], [4.52, 2.674, 11.9], [10.404, 5.172, 9.962], [5.129, 8.421, 11.954], [0.718, 1.909, 12.108], [3.208, 2.392, 12.815], [7.988, 0.397, 18.701], [6.43, 2.392, 9.569], [0.121, 3.906, 9.002], [8.699, 10.322, 7.876], [9.465, 8.812, 10.277], [6.264, 5.588, 10.29], [10.354, 4.71, 13.778], [0.375, 6.582, 9.305], [1.748, 2.126, 9.604], [2.088, 3.343, 7.366], [0.83, 4.755, 11.188], [8.945, 10.194, 9.52], [5.007, 2.935, 9.048], [8.032, 2.039, 11.834], [5.468, 1.375, 11.676], [5.295, 6.881, 6.397], [6.799, 9.925, 17.977], [8.218, 0.379, 23.684], [7.89, 9.129, 21.87], [3.366, 5.056, 19.535], [5.603, 9.197, 19.59], [2.159, 5.655, 18.082], [10.659, 0.384, 23.633], [5.361, 9.135, 21.674], [2.906, 0.77, 16.989], [1.485, 3.91, 12.795], [1.527, 3.879, 22.159], [2.967, 3.878, 23.686], [5.408, 7.383, 23.632], [9.364, 5.629, 23.259], [5.466, 8.864, 15.887], [8.218, 3.879, 23.688], [2.64, 2.129, 21.871], [5.735, 2.177, 19.442], [7.159, 5.734, 19.28], [2.193, 3.758, 15.042], [1.607, 5.365, 16.11], [1.529, 0.19, 19.993], [2.968, 0.378, 23.685], [9.04, 9.411, 12.837], [0.881, 6.743, 14.866], [8.928, 4.603, 19.169], [7.89, 2.13, 21.872], [4.112, 5.628, 23.26], [4.113, 9.127, 23.259], [6.777, 3.88, 22.16], [6.141, 6.665, 15.098], [9.418, 3.007, 17.898], [10.754, 5.693, 19.273], [2.64, 9.129, 21.871], [7.87, 2.056, 18.96], [1.485, 7.281, 20.052], [4.937, 5.916, 18.552], [7.722, 0.755, 14.643], [1.549, 4.169, 20.055], [0.746, 2.184, 17.926], [10.431, 4.846, 17.136], [9.557, 7.266, 19.162], [2.384, 1.502, 18.824], [1.527, 0.379, 22.16], [9.364, 2.129, 23.261], [10.659, 3.884, 23.629], [10.613, 2.136, 21.675], [6.678, 7.526, 20.034], [8.218, 7.379, 23.685], [1.528, 7.379, 22.157], [9.363, 9.129, 23.26], [2.968, 7.377, 23.683], [10.612, 9.138, 21.673], [10.611, 5.638, 21.674], [10.702, 8.928, 19.551], [8.276, 3.184, 16.297], [3.821, 3.122, 19.137], [6.6, 2.122, 15.527], [2.64, 5.628, 21.871], [4.816, -0.001, 16.989], [6.777, 7.379, 22.159], [6.15, 3.931, 14.921], [6.777, 0.378, 22.159], [0.591, 0.773, 14.932], [7.89, 5.628, 21.873], [10.659, 7.384, 23.63], [7.054, 6.281, 17.37], [4.113, 2.128, 23.261], [5.362, 2.135, 21.677], [5.408, 3.883, 23.632], [5.409, 0.38, 23.631], [5.361, 5.638, 21.675], [4.683, 5.36, 13.987], [3.704, 6.203, 15.978], [8.722, 6.763, 14.42], [4.369, 0.46, 19.138], [4.278, 5.554, 10.778], [6.709, 0.379, 20.106], [7.833, 5.24, 15.62], [4.509, 8.517, 18.065], [4.834, 1.043, 15.192], [8.963, 0.823, 17.307], [5.188, 7.069, 16.774], [10.302, 10.308, 16.397], [5.817, 1.83, 17.394], [2.708, 1.609, 14.908], [6.386, 4.008, 19.983], [9.308, 1.015, 13.185], [0.802, 9.377, 17.645], [2.908, 5.197, 12.641], [9.095, 10.063, 19.485], [10.094, 6.983, 12.313], [9.276, 9.069, 15.69], [7.371, 8.742, 14.489]]}, "notes_on_the_results": {"known_limit": "Where our DFT code holds a lanthanide's 4f shell in the core, it uses pslibrary's PAW files with an added f projector. That projector was set by agreement with VASP, so a repeat in VASP isn't wholly independent. "}, "run_times": ["melt and quench of 2 cells with the learned potential PET-MAD, 64 runs (166 atoms): 2,020 to 5,031 s each on 4 vCPUs (AMD EPYC, Intel Xeon).", "r²SCAN relaxation in our DFT code, 128 runs (166 atoms): 117 to 952 s each on 16 vCPUs (AMD EPYC, Intel Xeon).", "HSE06 single point in our DFT code, 4 runs (166 atoms): 514 to 1,185 s each on 16 vCPUs (AMD EPYC, Intel Xeon)."]}